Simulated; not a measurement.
{"formula": "Cs2Zn2O3", "space_group": "C2/m", "property": "spin–orbit splittings at the band edges", "method": {"name": "r²SCAN with spin–orbit coupling", "program": "dft", "known_error": "In our tests on 11 semiconductors with no atom heavier than tellurium, r²SCAN's split-off energies were typically 5% under the measured ones (in Carrier and Wei, arXiv:cond-mat/0403409), while its gaps are usually too narrow, and its spin splittings have had only one test against measurement (Sakano et al., arXiv:1205.3005)."}, "notes": ["The bands, and so the gap, were made self-consistent with spin–orbit coupling, with no atom moved.", "The crystal has an inversion, which with time reversal keeps every level twofold, so no band's spins are split.", "Coordinates of k are in the reciprocal axes of the conventional cell.", "The remaining notes are on the crystal's structure and ground state.", "The gap of an oxide of Zn, Cd, In or tetravalent Sn in r²SCAN is often half the real one."], "caution": "The crystal's structure or ground state is in some doubt; see the notes after the results.", "values": {"r²SCAN_gap_without_the_coupling_eV": 2.34, "r²SCAN_gap_with_the_coupling_eV": 2.33, "valence_top_at": "zone-boundary point k = (0, 0, 0.5)", "conduction_bottom_at": "Γ", "valence_spin_splitting_meV": 0, "valence_spin_splitting_coefficient_α_eV_Å": 0, "conduction_spin_splitting_meV": 0, "conduction_spin_splitting_coefficient_α_eV_Å": 0}, "structure": {"cell": {"a": 11.292, "b": 3.566, "c": 7.732, "beta": 123.09}, "sites": [["Cs", "4i", 0.4342, 0, 0.6681], ["Zn", "4i", 0.1915, 0, 0.0712], ["O", "2a", 0, 0, 0], ["O", "4i", 0.2099, 0, 0.8183]], "relaxed_in": "r²SCAN", "starting_structure": "a calculated one from the Alexandria database"}, "ground_state": {"method": "r²SCAN", "program": "dft", "energy_above_hull_meV_per_atom": 21, "magnetic_order": "none"}, "notes_on_the_results": {"notes": ["Without the coupling, neither edge is a threefold level that lies clear of the other bands, so no split-off energy is given.", "The remaining notes are on the crystal's structure and ground state.", "Learned potentials relaxed some other structures of this formula and put them higher, and DFT didn't calculate them, so one may still be lower."]}, "run_times": {"this_property": ["r²SCAN+SOC single point with band energies (7 atoms, 81 k-points, with a search for the band edges over many further k-points): 8 s on 16 vCPUs (AMD EPYC)."]}}